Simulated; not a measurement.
{"formula": "ScRhIrZn", "space_group": "Pmmm", "property": "orbital make-up of the electronic states", "method": {"name": "r²SCAN, with Löwdin's projections of the states", "program": "our DFT code", "known_error": "In our tests on 61 crystals, our DFT code and VASP agreed within 0.05 eV on a centre and 1 point on a share nine times in ten, but another choice of orbitals often changes a share by 10 to 60% of itself, and typically moves a centre by 0.1 eV, or by 0.3 for an early metal's d and 0.7 for a metal's p."}, "notes": ["Our DFT code projects the states on free atoms' orbitals, made orthogonal by Löwdin's method, and our own script averages over energy, so counts and shares are approximate.", "A shell's centre is the mean energy of the middle 80% of its filled states, over all its element's atoms, and its marks are the means around their 10% and 90% points. Its count includes its share of the bonds, so a formally empty shell has one too.", "In our tests against measurement (in arXiv:1505.05245 and arXiv:2007.11150), r²SCAN put the d states of Zn and Cd 1.6 to 3.2 eV too high.", "Energies are from the Fermi level, and states are counted down to −12 eV, or −17 for Sc 3d and Zn 3d. A shell may have gaps between its marks, so its centre is a mean and needn't be a level. Weight in a distant band can pull a mark far out, and the centre too.", "Densities of states are of both spins, and are converged to about 5%, except beside narrow peaks and in dips. Those at the Fermi level are averaged over about 0.1 eV, so beside a steep edge they take in its tail.", "The rest of the states lies in shells that aren't named, such as most elements' outer s, or in no orbital, as between the atoms. Most metals' empty p shells aren't projected on, so their neighbours' counts and shares take in part of that weight.", "The d shell of Sc is wide enough to take in part of the neighbours' states, so its weight in the filled states and at the Fermi level can be too high.", "These states are calculated without spin–orbit coupling, which would split Ir 5d."], "values": {"filled_shells": {"Sc 3d": {"electrons_per_atom": 1.9, "centre_eV": -2.83, "lower_mark_eV": -5.0, "upper_mark_eV": -0.9}, "Rh 4d": {"electrons_per_atom": 8.5, "centre_eV": -2.29, "lower_mark_eV": -4.1, "upper_mark_eV": -0.8}, "Ir 5d": {"electrons_per_atom": 8.3, "centre_eV": -2.52, "lower_mark_eV": -4.5, "upper_mark_eV": -0.9}, "Zn 3d": {"electrons_per_atom": 10.0, "centre_eV": -6.82, "lower_mark_eV": -7.0, "upper_mark_eV": -6.1}}, "states_at_the_fermi_level_per_eV_per_atom": 0.36, "mean_states_per_eV_per_atom_in_ranges_from_the_fermi_level": {"−1.5 to 0 eV": 0.92, "−0.3 to 0 eV": 0.4, "0 to 0.3 eV": 0.35, "0 to 1.5 eV": 0.24}, "shares_at_the_fermi_level_percent": {"Rh 4d": 31, "Ir 5d": 25, "Sc 3d": 16, "Zn 3d": 1, "the rest": 27}, "states_at_the_fermi_level_per_eV_per_atom_of_its_element": {"Sc 3d": 0.23, "Rh 4d": 0.45, "Ir 5d": 0.36, "Zn 3d": 0.014}}, "structure": {"cell": {"a": 3.216, "b": 4.251, "c": 4.331}, "sites": [["Sc", "1a", 0, 0, 0], ["Rh", "1f", 0.5, 0.5, 0], ["Ir", "1d", 0.5, 0, 0.5], ["Zn", "1g", 0, 0.5, 0.5]], "relaxed_in": "r²SCAN", "starting_structure": "a calculated one from the Alexandria database"}, "ground_state": {"method": "r²SCAN", "program": "our DFT code", "energy_above_hull_meV_per_atom": 31, "magnetic_order": "none"}, "notes_on_the_results": {"notes": ["Within 1.5 eV of the Fermi level the density of states, per eV and atom and averaged over about 0.1 eV, is highest (1.33) at −1.40 eV. Within 1.5 eV of the Fermi level it is lowest (0.082) at +0.90 eV."]}, "run_times": {"this_property": ["Our DFT code, r²SCAN single point with density of states (4 atoms, 704 k-points, 4,800-point k-mesh for the density of states): 35 s on 4 vCPUs (AMD EPYC)."]}}